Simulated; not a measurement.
{"material": "monolayer TiS₃ on CoSi₂(111)", "family": "contacts to monolayer semiconductors", "design": {"channel": "TiS3", "contact": "CoSi2", "face": null}, "system": "monolayer TiS₃ on CoSi₂(111)", "channel": "TiS₃", "contact": "CoSi₂", "contact_structure": "fluorite", "contact_face": "(111)", "method": "One unstrained sheet on a slab of the contact, relaxed in r²SCAN+rVV10 by our DFT code, with 0.1 eV of Gaussian smearing, from a structure that the learned potential PET-MAD had chosen and relaxed. The free sheet's HSE06 band edges, with spin–orbit shifts from r²SCAN in VASP, are placed by the electrostatic potential at the sheet's innermost atoms. The values are the cells' weighted mean.", "check_against_measurements": {"summary": "Against published spectra of 18 monolayers on clean conductors (such as those of Bruix et al.), hole barriers were 0.20 eV off (root mean square, and 0.64 at worst), and the change from one channel to another 0.13 eV off, while three monolayer transistors' electron barriers (Xing et al. and Liu et al.) were 0.16 to 0.63 eV under the calculated ones. The change from one contact to another is much less sure: in those spectra it was 0.23 eV off, no better than predicting no change (0.20), and in devices, mostly of thicker flakes that were calculated as one sheet, it was 0.34 eV off against 0.42, a gain that rests on one laboratory's series, with only 5 of 14 large calculated changes measured at half their size or more. One more measured contact gave no result, as its relaxation didn't settle. A later comparison, with one spectrum each of MoSSe, WSSe, PtTe₂, phosphorene, arsenene and PbI₂ (such as that of Sakano et al.), was worse: their hole barriers were 0.38 eV off (0.73 for phosphorene), and a change of channel 0.41 eV, against 0.73 for predicting none. Beyond those, only the dichalcogenides of Mo and W, PtSe₂, InSe and GaSe were compared. The other properties, the metallic compounds and most of the other contacts weren't.", "properties": {"electron barrier": {"bar": "missed, with an error of 0.23 eV in a change of contact in spectra, against 0.20 for predicting no change, though it met the bar in devices and, over all the spectra, for a change of channel", "least_change_taken_as_resolved": "0.45 eV"}, "hole barrier": {"bar": "missed, with an error of 0.23 eV in a change of contact in spectra, against 0.20 for predicting no change, though it met the bar in devices and, over all the spectra, for a change of channel", "least_change_taken_as_resolved": "0.45 eV"}}, "failed": {"a barrier's change between two contacts, against spectra": "an error in a change of 0.23 eV, against a bar of 0.40 and 0.20 for predicting no change, though it beat that against devices"}}, "limits": "This is an ideal, clean and static contact to an undoped sheet, unlike a metal that is evaporated straight onto one. The free sheet's edges are moved rigidly, which leaves out the contact's screening of the gap and the mixing of their states. Barriers read from transistors can be far lower. Only pure Fe, Co and Ni have spin, and no charge density wave is looked for, though a contact's free top layer can relax into one. The sheet can shift one thin slab's work function by up to about 0.3 eV.", "definitions": "The electron barrier is the sheet's conduction edge less the Fermi level, and the hole barrier the Fermi level less its valence edge. The spacing is between the two facing planes of atoms. The work of separation parts the two without letting either relax.", "free_sheet": {"structure": "ZrSe₃ type", "lattice_A": [3.401, 5.006], "ionisation_energy_eV": 5.817, "electron_affinity_eV": 4.702}, "values": {"electron_barrier_eV": 0.281, "hole_barrier_eV": 0.835, "work_function_of_slab_underside_eV": 5.21, "vacuum_level_change_on_adding_sheet_eV": -0.209, "rigid_work_of_separation_J_per_m2": 0.43, "spacing_between_outer_planes_A": 2.928}, "cells": [{"contact_thickness": "9 planes", "contact_strains": [0.0345, -0.0185], "area_A2": 136.2, "weight": 0.5, "values": {"electron_barrier_eV": 0.247, "hole_barrier_eV": 0.869, "work_function_of_slab_underside_eV": 5.218, "vacuum_level_change_on_adding_sheet_eV": -0.247, "rigid_work_of_separation_J_per_m2": 0.466, "spacing_between_outer_planes_A": 2.825}, "largest_force_eV_per_A": 0.021, "structure_from_learned_potential": {"cell_A": [[0.0, 10.012, 0.0], [-13.604, 0.0, 0.0], [0.0, 0.0, 30.427]], "symbols": ["Ti", "Ti", "S", "S", "S", "S", "S", "S", "Ti", "Ti", "S", "S", "S", "S", "S", "S", "Ti", "Ti", "S", "S", "S", "S", "S", "S", "Ti", "Ti", "S", "S", "S", "S", "S", "S", "Ti", "Ti", "S", "S", "S", "S", "S", "S", "Ti", "Ti", "S", "S", "S", "S", "S", "S", "Ti", "Ti", "S", "S", "S", "S", "S", "S", "Ti", "Ti", "S", "S", "S", "S", "S", "S", "Si", "Si", "Si", "Si", "Si", "Si", "Si", "Si", "Si", "Si", "Si", "Co", "Co", "Co", "Co", "Co", "Co", "Co", "Co", "Co", "Co", "Co", "Si", "Si", "Si", "Si", "Si", "Si", "Si", "Si", "Si", "Si", "Si", "Si", "Si", "Si", "Si", "Si", "Si", "Si", "Si", "Si", "Si", "Si", "Co", "Co", "Co", "Co", "Co", "Co", "Co", "Co", "Co", "Co", "Co", "Si", "Si", "Si", "Si", "Si", "Si", "Si", "Si", "Si", "Si", "Si", "Si", "Si", "Si", "Si", "Si", "Si", "Si", "Si", "Si", "Si", "Si", "Co", "Co", "Co", "Co", "Co", "Co", "Co", "Co", "Co", "Co", "Co", "Si", "Si", "Si", "Si", "Si", "Si", "Si", "Si", "Si", "Si", "Si"], "positions_A": [[-10.65, 8.58, 21.928], [-8.946, 11.092, 19.254], [-10.61, 10.069, 17.738], [-8.952, 9.595, 23.424], [-10.681, 12.1, 17.738], [-8.951, 12.564, 23.425], [-10.648, 11.082, 21.011], [-8.95, 8.58, 20.16], [-10.652, 13.582, 21.926], [-8.957, 16.087, 19.262], [-10.64, 15.077, 17.751], [-8.956, 14.597, 23.424], [-10.675, 17.108, 17.773], [-8.948, 17.574, 23.426], [-10.653, 16.086, 21.023], [-8.95, 13.584, 20.154], [-7.248, 8.58, 21.928], [-5.544, 11.092, 19.257], [-7.231, 10.034, 17.807], [-5.55, 9.594, 23.424], [-7.264, 12.064, 17.684], [-5.549, 12.566, 23.424], [-7.247, 11.088, 21.015], [-5.546, 8.581, 20.158], [-7.252, 13.584, 21.928], [-5.556, 16.094, 19.257], [-7.246, 15.052, 17.778], [-5.554, 14.599, 23.424], [-7.269, 17.085, 17.738], [-5.546, 17.573, 23.425], [-7.25, 16.089, 21.02], [-5.552, 13.586, 20.155], [-3.846, 8.579, 21.927], [-2.149, 11.079, 19.254], [-3.851, 10.072, 17.746], [-2.149, 9.592, 23.427], [-3.842, 12.11, 17.767], [-2.149, 12.562, 23.42], [-3.845, 11.082, 21.016], [-2.146, 8.583, 20.154], [-3.85, 13.585, 21.926], [-2.152, 16.095, 19.256], [-3.863, 15.074, 17.754], [-2.153, 14.595, 23.426], [-3.851, 17.107, 17.739], [-2.146, 17.571, 23.422], [-3.851, 16.089, 21.016], [-2.149, 13.588, 20.157], [-0.446, 8.58, 21.926], [1.254, 11.078, 19.252], [-0.426, 10.09, 17.69], [1.25, 9.593, 23.427], [-0.458, 12.122, 17.79], [1.253, 12.561, 23.421], [-0.444, 11.076, 21.012], [1.255, 8.583, 20.156], [-0.448, 13.583, 21.926], [1.249, 16.09, 19.262], [-0.451, 15.096, 17.74], [1.248, 14.594, 23.426], [-0.457, 17.128, 17.781], [1.253, 17.572, 23.423], [-0.451, 16.088, 21.02], [1.253, 13.585, 20.156], [-2.5, 7.293, 14.376], [-1.26, 3.65, 14.374], [-0.029, 0.012, 14.389], [-6.207, 8.206, 14.376], [-4.97, 4.561, 14.378], [-3.733, 0.924, 14.366], [-9.919, 9.121, 14.379], [-8.679, 5.472, 14.366], [-7.448, 1.842, 14.385], [-12.389, 6.382, 14.365], [-11.154, 2.739, 14.384], [-6.587, 6.057, 13.76], [-5.357, 2.417, 13.764], [-4.122, 8.787, 13.76], [-10.298, 6.972, 13.763], [-9.069, 3.326, 13.76], [-7.831, 9.702, 13.771], [-0.41, 7.876, 13.764], [-12.772, 4.234, 13.764], [-11.548, 0.594, 13.762], [-2.877, 5.144, 13.762], [-1.649, 1.507, 13.761], [-4.505, 6.644, 12.998], [-3.273, 3.01, 12.997], [-2.035, 9.378, 13.0], [-8.215, 7.562, 12.998], [-6.983, 3.918, 12.999], [-5.75, 0.278, 12.999], [-11.93, 8.469, 12.999], [-10.692, 4.828, 12.998], [-9.461, 1.188, 13.002], [-0.796, 5.736, 12.997], [-13.168, 2.096, 13.0], [-0.412, 7.888, 11.475], [-12.78, 4.248, 11.475], [-11.543, 0.607, 11.475], [-4.122, 8.798, 11.475], [-2.886, 5.158, 11.475], [-1.649, 1.517, 11.475], [-7.833, 9.709, 11.475], [-6.596, 6.068, 11.475], [-5.359, 2.427, 11.475], [-10.306, 6.978, 11.475], [-9.07, 3.337, 11.475], [-4.535, 6.675, 10.698], [-3.298, 3.034, 10.698], [-2.061, 9.405, 10.698], [-8.245, 7.585, 10.698], [-7.008, 3.944, 10.698], [-5.772, 0.303, 10.698], [-11.955, 8.495, 10.698], [-10.718, 4.854, 10.698], [-9.482, 1.214, 10.698], [-0.824, 5.764, 10.698], [-13.192, 2.124, 10.698], [-2.474, 7.281, 9.919], [-1.237, 3.641, 9.919], [0.0, 0.0, 9.919], [-6.184, 8.192, 9.919], [-4.947, 4.551, 9.919], [-3.71, 0.91, 9.919], [-9.894, 9.102, 9.919], [-8.657, 5.461, 9.919], [-7.42, 1.82, 9.919], [-12.368, 6.371, 9.919], [-11.131, 2.73, 9.919], [-11.955, 8.495, 8.385], [-10.718, 4.854, 8.385], [-9.482, 1.214, 8.385], [-2.061, 9.405, 8.385], [-0.824, 5.764, 8.385], [-13.192, 2.124, 8.385], [-5.772, 0.303, 8.385], [-4.535, 6.675, 8.385], [-3.298, 3.034, 8.385], [-8.245, 7.585, 8.385], [-7.008, 3.944, 8.385], [-2.474, 7.281, 7.616], [-1.237, 3.641, 7.616], [0.0, 0.0, 7.616], [-6.184, 8.192, 7.616], [-4.947, 4.551, 7.616], [-3.71, 0.91, 7.616], [-9.894, 9.102, 7.616], [-8.657, 5.461, 7.616], [-7.42, 1.82, 7.616], [-12.368, 6.371, 7.616], [-11.131, 2.73, 7.616], [-0.412, 7.888, 7.0], [-12.78, 4.248, 7.0], [-11.543, 0.607, 7.0], [-4.122, 8.798, 7.0], [-2.886, 5.158, 7.0], [-1.649, 1.517, 7.0], [-7.833, 9.709, 7.0], [-6.596, 6.068, 7.0], [-5.359, 2.427, 7.0], [-10.306, 6.978, 7.0], [-9.07, 3.337, 7.0]]}, "structure_after_dft": {"cell_A": [[0.0, 10.012, 0.0], [-13.604, 0.0, 0.0], [0.0, 0.0, 30.427]], "symbols": ["Ti", "Ti", "S", "S", "S", "S", "S", "S", "Ti", "Ti", "S", "S", "S", "S", "S", "S", "Ti", "Ti", "S", "S", "S", "S", "S", "S", "Ti", "Ti", "S", "S", "S", "S", "S", "S", "Ti", "Ti", "S", "S", "S", "S", "S", "S", "Ti", "Ti", "S", "S", "S", "S", "S", "S", "Ti", "Ti", "S", "S", "S", "S", "S", "S", "Ti", "Ti", "S", "S", "S", "S", "S", "S", "Si", "Si", "Si", "Si", "Si", "Si", "Si", "Si", "Si", "Si", "Si", "Co", "Co", "Co", "Co", "Co", "Co", "Co", "Co", "Co", "Co", "Co", "Si", "Si", "Si", "Si", "Si", "Si", "Si", "Si", "Si", "Si", "Si", "Si", "Si", "Si", "Si", "Si", "Si", "Si", "Si", "Si", "Si", "Si", "Co", "Co", "Co", "Co", "Co", "Co", "Co", "Co", "Co", "Co", "Co", "Si", "Si", "Si", "Si", "Si", "Si", "Si", "Si", "Si", "Si", "Si", "Si", "Si", "Si", "Si", "Si", "Si", "Si", "Si", "Si", "Si", "Si", "Co", "Co", "Co", "Co", "Co", "Co", "Co", "Co", "Co", "Co", "Co", "Si", "Si", "Si", "Si", "Si", "Si", "Si", "Si", "Si", "Si", "Si"], "positions_A": [[-10.64, 8.582, 21.578], [-8.949, 11.109, 18.911], [-10.544, 10.063, 17.376], [-8.937, 9.606, 23.072], [-10.727, 12.091, 17.373], [-8.95, 12.564, 23.084], [-10.638, 11.08, 20.676], [-8.94, 8.585, 19.808], [-10.645, 13.578, 21.579], [-8.947, 16.086, 18.944], [-10.63, 15.066, 17.433], [-8.948, 14.601, 23.079], [-10.663, 17.1, 17.45], [-8.942, 17.582, 23.083], [-10.647, 16.082, 20.705], [-8.939, 13.577, 19.796], [-7.238, 8.586, 21.583], [-5.491, 11.116, 18.953], [-7.179, 10.042, 17.552], [-5.533, 9.605, 23.076], [-7.311, 12.025, 17.093], [-5.544, 12.57, 23.089], [-7.239, 11.111, 20.682], [-5.531, 8.585, 19.811], [-7.247, 13.581, 21.59], [-5.557, 16.101, 18.936], [-7.253, 15.042, 17.479], [-5.544, 14.607, 23.081], [-7.25, 17.078, 17.4], [-5.539, 17.58, 23.087], [-7.245, 16.092, 20.706], [-5.55, 13.586, 19.803], [-3.833, 8.578, 21.587], [-2.173, 11.059, 18.94], [-3.831, 10.089, 17.398], [-2.129, 9.593, 23.085], [-3.828, 12.133, 17.472], [-2.142, 12.56, 23.073], [-3.832, 11.08, 20.715], [-2.132, 8.584, 19.79], [-3.844, 13.588, 21.588], [-2.146, 16.082, 18.932], [-3.899, 15.081, 17.402], [-2.139, 14.597, 23.087], [-3.809, 17.113, 17.406], [-2.133, 17.569, 23.074], [-3.844, 16.09, 20.695], [-2.144, 13.584, 19.81], [-0.434, 8.582, 21.579], [1.281, 11.039, 18.908], [-0.347, 10.112, 17.078], [1.269, 9.598, 23.077], [-0.471, 12.106, 17.511], [1.257, 12.556, 23.073], [-0.43, 11.054, 20.673], [1.261, 8.578, 19.79], [-0.439, 13.579, 21.58], [1.263, 16.071, 18.94], [-0.461, 15.089, 17.394], [1.26, 14.593, 23.081], [-0.435, 17.122, 17.464], [1.263, 17.573, 23.074], [-0.445, 16.082, 20.696], [1.26, 13.572, 19.803], [-2.506, 7.32, 14.547], [-1.26, 3.676, 14.564], [-0.051, 0.063, 14.638], [-6.228, 8.25, 14.559], [-4.96, 4.588, 14.578], [-3.74, 0.968, 14.526], [-9.924, 9.183, 14.581], [-8.665, 5.495, 14.534], [-7.466, 1.884, 14.63], [-12.377, 6.416, 14.514], [-11.152, 2.758, 14.575], [-6.564, 6.097, 13.931], [-5.366, 2.457, 13.941], [-4.134, 8.827, 13.912], [-10.279, 7.021, 13.947], [-9.07, 3.371, 13.92], [-7.843, 9.752, 13.963], [-0.405, 7.919, 13.937], [-12.761, 4.276, 13.941], [-11.573, 0.633, 13.936], [-2.859, 5.184, 13.946], [-1.663, 1.553, 13.935], [-4.488, 6.665, 13.225], [-3.277, 3.058, 13.216], [-2.033, 9.418, 13.258], [-8.199, 7.596, 13.224], [-6.978, 3.95, 13.245], [-5.766, 0.322, 13.234], [-11.916, 8.503, 13.243], [-10.683, 4.87, 13.228], [-9.47, 1.229, 13.231], [-0.785, 5.762, 13.216], [-13.18, 2.14, 13.239], [-0.412, 7.888, 11.655], [-12.78, 4.248, 11.655], [-11.543, 0.607, 11.655], [-4.122, 8.798, 11.655], [-2.886, 5.158, 11.655], [-1.649, 1.517, 11.655], [-7.833, 9.709, 11.655], [-6.596, 6.068, 11.655], [-5.359, 2.427, 11.655], [-10.306, 6.978, 11.655], [-9.07, 3.337, 11.655], [-4.535, 6.675, 10.94], [-3.298, 3.034, 10.94], [-2.061, 9.405, 10.94], [-8.245, 7.585, 10.94], [-7.008, 3.944, 10.94], [-5.772, 0.303, 10.94], [-11.955, 8.495, 10.94], [-10.718, 4.854, 10.94], [-9.482, 1.214, 10.94], [-0.824, 5.764, 10.94], [-13.192, 2.124, 10.94], [-2.474, 7.281, 10.186], [-1.237, 3.641, 10.186], [0.0, 0.0, 10.186], [-6.184, 8.192, 10.186], [-4.947, 4.551, 10.186], [-3.71, 0.91, 10.186], [-9.894, 9.102, 10.186], [-8.657, 5.461, 10.186], [-7.42, 1.82, 10.186], [-12.368, 6.371, 10.186], [-11.131, 2.73, 10.186], [-11.955, 8.495, 8.634], [-10.718, 4.854, 8.634], [-9.482, 1.214, 8.634], [-2.061, 9.405, 8.634], [-0.824, 5.764, 8.634], [-13.192, 2.124, 8.634], [-5.772, 0.303, 8.634], [-4.535, 6.675, 8.634], [-3.298, 3.034, 8.634], [-8.245, 7.585, 8.634], [-7.008, 3.944, 8.634], [-2.474, 7.281, 7.907], [-1.237, 3.641, 7.907], [0.0, 0.0, 7.907], [-6.184, 8.192, 7.907], [-4.947, 4.551, 7.907], [-3.71, 0.91, 7.907], [-9.894, 9.102, 7.907], [-8.657, 5.461, 7.907], [-7.42, 1.82, 7.907], [-12.368, 6.371, 7.907], [-11.131, 2.73, 7.907], [-0.412, 7.888, 7.26], [-12.78, 4.248, 7.26], [-11.543, 0.607, 7.26], [-4.122, 8.798, 7.26], [-2.886, 5.158, 7.26], [-1.649, 1.517, 7.26], [-7.833, 9.709, 7.26], [-6.596, 6.068, 7.26], [-5.359, 2.427, 7.26], [-10.306, 6.978, 7.26], [-9.07, 3.337, 7.26]]}}, {"contact_thickness": "12 planes", "contact_strains": [0.0345, -0.0185], "area_A2": 136.2, "weight": 0.5, "values": {"electron_barrier_eV": 0.315, "hole_barrier_eV": 0.8, "work_function_of_slab_underside_eV": 5.202, "vacuum_level_change_on_adding_sheet_eV": -0.172, "rigid_work_of_separation_J_per_m2": 0.393, "spacing_between_outer_planes_A": 3.031}, "largest_force_eV_per_A": 0.01, "structure_from_learned_potential": {"cell_A": [[0.0, 10.012, 0.0], [-13.604, 0.0, 0.0], [0.0, 0.0, 33.486]], "symbols": ["Ti", "Ti", "S", "S", "S", "S", "S", "S", "Ti", "Ti", "S", "S", "S", "S", "S", "S", "Ti", "Ti", "S", "S", "S", "S", "S", "S", "Ti", "Ti", "S", "S", "S", "S", "S", "S", "Ti", "Ti", "S", "S", "S", "S", "S", "S", "Ti", "Ti", "S", "S", "S", "S", "S", "S", "Ti", "Ti", "S", "S", "S", "S", "S", "S", "Ti", "Ti", "S", "S", "S", "S", "S", "S", "Si", "Si", "Si", "Si", "Si", "Si", "Si", "Si", "Si", "Si", "Si", "Co", "Co", "Co", "Co", "Co", "Co", "Co", "Co", "Co", "Co", "Co", "Si", "Si", "Si", "Si", "Si", "Si", "Si", "Si", "Si", "Si", "Si", "Si", "Si", "Si", "Si", "Si", "Si", "Si", "Si", "Si", "Si", "Si", "Co", "Co", "Co", "Co", "Co", "Co", "Co", "Co", "Co", "Co", "Co", "Si", "Si", "Si", "Si", "Si", "Si", "Si", "Si", "Si", "Si", "Si", "Si", "Si", "Si", "Si", "Si", "Si", "Si", "Si", "Si", "Si", "Si", "Co", "Co", "Co", "Co", "Co", "Co", "Co", "Co", "Co", "Co", "Co", "Si", "Si", "Si", "Si", "Si", "Si", "Si", "Si", "Si", "Si", "Si", "Si", "Si", "Si", "Si", "Si", "Si", "Si", "Si", "Si", "Si", "Si", "Co", "Co", "Co", "Co", "Co", "Co", "Co", "Co", "Co", "Co", "Co", "Si", "Si", "Si", "Si", "Si", "Si", "Si", "Si", "Si", "Si", "Si"], "positions_A": [[-10.651, 8.581, 24.988], [-8.947, 11.092, 22.313], [-10.612, 10.07, 20.798], [-8.953, 9.596, 26.484], [-10.681, 12.101, 20.798], [-8.951, 12.565, 26.485], [-10.649, 11.083, 24.07], [-8.95, 8.581, 23.219], [-10.652, 13.584, 24.986], [-8.958, 16.088, 22.321], [-10.64, 15.078, 20.81], [-8.956, 14.598, 26.484], [-10.675, 17.11, 20.832], [-8.949, 17.575, 26.486], [-10.653, 16.087, 24.082], [-8.95, 13.585, 23.214], [-7.249, 8.581, 24.987], [-5.545, 11.093, 22.316], [-7.232, 10.036, 20.865], [-5.551, 9.596, 26.484], [-7.264, 12.066, 20.745], [-5.55, 12.567, 26.484], [-7.248, 11.089, 24.074], [-5.547, 8.582, 23.218], [-7.252, 13.585, 24.987], [-5.556, 16.095, 22.316], [-7.246, 15.053, 20.838], [-5.555, 14.6, 26.483], [-7.27, 17.086, 20.796], [-5.547, 17.575, 26.485], [-7.251, 16.09, 24.079], [-5.553, 13.588, 23.214], [-3.847, 8.58, 24.986], [-2.15, 11.081, 22.313], [-3.852, 10.073, 20.806], [-2.15, 9.593, 26.486], [-3.843, 12.111, 20.826], [-2.149, 12.563, 26.48], [-3.846, 11.083, 24.076], [-2.147, 8.584, 23.213], [-3.851, 13.586, 24.985], [-2.153, 16.097, 22.316], [-3.862, 15.075, 20.813], [-2.154, 14.596, 26.485], [-3.852, 17.108, 20.799], [-2.146, 17.572, 26.481], [-3.852, 16.09, 24.075], [-2.15, 13.589, 23.216], [-0.447, 8.581, 24.986], [1.254, 11.08, 22.311], [-0.428, 10.092, 20.75], [1.25, 9.594, 26.486], [-0.459, 12.124, 20.848], [1.252, 12.562, 26.481], [-0.444, 11.078, 24.071], [1.254, 8.584, 23.215], [-0.449, 13.584, 24.985], [1.249, 16.091, 22.321], [-0.451, 15.097, 20.799], [1.248, 14.595, 26.485], [-0.458, 17.13, 20.84], [1.253, 17.573, 26.482], [-0.452, 16.089, 24.079], [1.253, 13.586, 23.216], [-2.502, 7.294, 17.428], [-1.262, 3.651, 17.425], [-0.031, 0.013, 17.439], [-6.209, 8.207, 17.428], [-4.973, 4.562, 17.43], [-3.735, 0.924, 17.417], [-9.921, 9.121, 17.43], [-8.681, 5.473, 17.418], [-7.45, 1.842, 17.436], [-12.391, 6.383, 17.416], [-11.157, 2.74, 17.435], [-6.589, 6.058, 16.811], [-5.359, 2.418, 16.816], [-4.123, 8.788, 16.812], [-10.3, 6.973, 16.815], [-9.07, 3.327, 16.811], [-7.833, 9.703, 16.822], [-0.412, 7.877, 16.815], [-12.774, 4.234, 16.815], [-11.55, 0.594, 16.813], [-2.879, 5.145, 16.814], [-1.65, 1.508, 16.813], [-4.507, 6.645, 16.053], [-3.276, 3.01, 16.052], [-2.037, 9.378, 16.055], [-8.217, 7.563, 16.053], [-6.985, 3.919, 16.054], [-5.752, 0.279, 16.054], [-11.932, 8.47, 16.054], [-10.694, 4.829, 16.052], [-9.462, 1.189, 16.057], [-0.798, 5.737, 16.052], [-13.17, 2.097, 16.055], [-0.412, 7.888, 14.529], [-12.78, 4.248, 14.529], [-11.543, 0.607, 14.529], [-4.122, 8.798, 14.529], [-2.886, 5.158, 14.529], [-1.649, 1.517, 14.529], [-7.833, 9.709, 14.529], [-6.596, 6.068, 14.529], [-5.359, 2.427, 14.529], [-10.306, 6.978, 14.529], [-9.07, 3.337, 14.529], [-4.535, 6.675, 13.758], [-3.298, 3.034, 13.758], [-2.061, 9.405, 13.758], [-8.245, 7.585, 13.758], [-7.008, 3.944, 13.758], [-5.772, 0.303, 13.758], [-11.955, 8.495, 13.758], [-10.718, 4.854, 13.758], [-9.482, 1.214, 13.758], [-0.824, 5.764, 13.758], [-13.192, 2.124, 13.758], [-2.474, 7.281, 12.994], [-1.237, 3.641, 12.994], [0.0, 0.0, 12.994], [-6.184, 8.192, 12.994], [-4.947, 4.551, 12.994], [-3.71, 0.91, 12.994], [-9.894, 9.102, 12.994], [-8.657, 5.461, 12.994], [-7.42, 1.82, 12.994], [-12.368, 6.371, 12.994], [-11.131, 2.73, 12.994], [-11.955, 8.495, 11.454], [-10.718, 4.854, 11.454], [-9.482, 1.214, 11.454], [-2.061, 9.405, 11.454], [-0.824, 5.764, 11.454], [-13.192, 2.124, 11.454], [-5.772, 0.303, 11.454], [-4.535, 6.675, 11.454], [-3.298, 3.034, 11.454], [-8.245, 7.585, 11.454], [-7.008, 3.944, 11.454], [-2.474, 7.281, 10.69], [-1.237, 3.641, 10.69], [0.0, 0.0, 10.69], [-6.184, 8.192, 10.69], [-4.947, 4.551, 10.69], [-3.71, 0.91, 10.69], [-9.894, 9.102, 10.69], [-8.657, 5.461, 10.69], [-7.42, 1.82, 10.69], [-12.368, 6.371, 10.69], [-11.131, 2.73, 10.69], [-0.412, 7.888, 9.917], [-12.78, 4.248, 9.917], [-11.543, 0.607, 9.917], [-4.122, 8.798, 9.917], [-2.886, 5.158, 9.917], [-1.649, 1.517, 9.917], [-7.833, 9.709, 9.917], [-6.596, 6.068, 9.917], [-5.359, 2.427, 9.917], [-10.306, 6.978, 9.917], [-9.07, 3.337, 9.917], [-9.894, 9.102, 8.382], [-8.657, 5.461, 8.382], [-7.42, 1.82, 8.382], [0.0, 0.0, 8.382], [-12.368, 6.371, 8.382], [-11.131, 2.73, 8.382], [-3.71, 0.91, 8.382], [-2.474, 7.281, 8.382], [-1.237, 3.641, 8.382], [-6.184, 8.192, 8.382], [-4.947, 4.551, 8.382], [-0.412, 7.888, 7.616], [-12.78, 4.248, 7.616], [-11.543, 0.607, 7.616], [-4.122, 8.798, 7.616], [-2.886, 5.158, 7.616], [-1.649, 1.517, 7.616], [-7.833, 9.709, 7.616], [-6.596, 6.068, 7.616], [-5.359, 2.427, 7.616], [-10.306, 6.978, 7.616], [-9.07, 3.337, 7.616], [-11.955, 8.495, 7.0], [-10.718, 4.854, 7.0], [-9.482, 1.214, 7.0], [-2.061, 9.405, 7.0], [-0.824, 5.764, 7.0], [-13.192, 2.124, 7.0], [-5.772, 0.303, 7.0], [-4.535, 6.675, 7.0], [-3.298, 3.034, 7.0], [-8.245, 7.585, 7.0], [-7.008, 3.944, 7.0]]}, "structure_after_dft": {"cell_A": [[0.0, 10.012, 0.0], [-13.604, 0.0, 0.0], [0.0, 0.0, 33.486]], "symbols": ["Ti", "Ti", "S", "S", "S", "S", "S", "S", "Ti", "Ti", "S", "S", "S", "S", "S", "S", "Ti", "Ti", "S", "S", "S", "S", "S", "S", "Ti", "Ti", "S", "S", "S", "S", "S", "S", "Ti", "Ti", "S", "S", "S", "S", "S", "S", "Ti", "Ti", "S", "S", "S", "S", "S", "S", "Ti", "Ti", "S", "S", "S", "S", "S", "S", "Ti", "Ti", "S", "S", "S", "S", "S", "S", "Si", "Si", "Si", "Si", "Si", "Si", "Si", "Si", "Si", "Si", "Si", "Co", "Co", "Co", "Co", "Co", "Co", "Co", "Co", "Co", "Co", "Co", "Si", "Si", "Si", "Si", "Si", "Si", "Si", "Si", "Si", "Si", "Si", "Si", "Si", "Si", "Si", "Si", "Si", "Si", "Si", "Si", "Si", "Si", "Co", "Co", "Co", "Co", "Co", "Co", "Co", "Co", "Co", "Co", "Co", "Si", "Si", "Si", "Si", "Si", "Si", "Si", "Si", "Si", "Si", "Si", "Si", "Si", "Si", "Si", "Si", "Si", "Si", "Si", "Si", "Si", "Si", "Co", "Co", "Co", "Co", "Co", "Co", "Co", "Co", "Co", "Co", "Co", "Si", "Si", "Si", "Si", "Si", "Si", "Si", "Si", "Si", "Si", "Si", "Si", "Si", "Si", "Si", "Si", "Si", "Si", "Si", "Si", "Si", "Si", "Co", "Co", "Co", "Co", "Co", "Co", "Co", "Co", "Co", "Co", "Co", "Si", "Si", "Si", "Si", "Si", "Si", "Si", "Si", "Si", "Si", "Si"], "positions_A": [[-10.645, 8.585, 24.721], [-8.938, 11.093, 22.06], [-10.604, 10.069, 20.539], [-8.943, 9.604, 26.219], [-10.676, 12.101, 20.528], [-8.946, 12.568, 26.222], [-10.643, 11.085, 23.82], [-8.944, 8.583, 22.952], [-10.646, 13.584, 24.721], [-8.952, 16.088, 22.071], [-10.64, 15.08, 20.55], [-8.948, 14.603, 26.22], [-10.66, 17.114, 20.591], [-8.944, 17.581, 26.223], [-10.648, 16.087, 23.838], [-8.945, 13.583, 22.944], [-7.242, 8.584, 24.722], [-5.528, 11.098, 22.066], [-7.22, 10.032, 20.629], [-5.542, 9.604, 26.219], [-7.255, 12.06, 20.455], [-5.543, 12.571, 26.223], [-7.241, 11.097, 23.825], [-5.539, 8.584, 22.951], [-7.246, 13.586, 24.723], [-5.554, 16.099, 22.067], [-7.252, 15.052, 20.591], [-5.546, 14.606, 26.22], [-7.253, 17.088, 20.538], [-5.542, 17.58, 26.225], [-7.247, 16.093, 23.836], [-5.547, 13.588, 22.947], [-3.84, 8.584, 24.724], [-2.142, 11.079, 22.056], [-3.842, 10.071, 20.556], [-2.14, 9.602, 26.223], [-3.825, 12.114, 20.573], [-2.143, 12.568, 26.218], [-3.837, 11.086, 23.831], [-2.14, 8.586, 22.944], [-3.844, 13.589, 24.722], [-2.146, 16.092, 22.069], [-3.875, 15.072, 20.568], [-2.144, 14.604, 26.223], [-3.825, 17.106, 20.537], [-2.14, 17.578, 26.221], [-3.848, 16.095, 23.832], [-2.144, 13.59, 22.95], [-0.441, 8.586, 24.721], [1.26, 11.074, 22.05], [-0.418, 10.098, 20.449], [1.261, 9.602, 26.222], [-0.448, 12.13, 20.598], [1.258, 12.566, 26.218], [-0.437, 11.076, 23.82], [1.258, 8.585, 22.945], [-0.442, 13.587, 24.721], [1.257, 16.084, 22.072], [-0.46, 15.095, 20.542], [1.257, 14.601, 26.222], [-0.437, 17.131, 20.596], [1.259, 17.578, 26.22], [-0.446, 16.09, 23.836], [1.259, 13.585, 22.946], [-2.512, 7.308, 17.517], [-1.264, 3.66, 17.525], [-0.044, 0.028, 17.554], [-6.22, 8.222, 17.518], [-4.975, 4.573, 17.526], [-3.74, 0.94, 17.493], [-9.93, 9.146, 17.524], [-8.682, 5.477, 17.505], [-7.462, 1.871, 17.544], [-12.389, 6.394, 17.49], [-11.163, 2.751, 17.542], [-6.585, 6.077, 16.877], [-5.365, 2.434, 16.887], [-4.133, 8.807, 16.869], [-10.295, 6.995, 16.888], [-9.076, 3.348, 16.875], [-7.844, 9.73, 16.9], [-0.414, 7.892, 16.883], [-12.774, 4.254, 16.886], [-11.565, 0.615, 16.886], [-2.876, 5.163, 16.888], [-1.658, 1.524, 16.884], [-4.502, 6.655, 16.154], [-3.277, 3.03, 16.152], [-2.038, 9.392, 16.163], [-8.212, 7.579, 16.157], [-6.986, 3.934, 16.158], [-5.761, 0.297, 16.155], [-11.932, 8.485, 16.159], [-10.694, 4.846, 16.155], [-9.472, 1.21, 16.159], [-0.796, 5.745, 16.15], [-13.176, 2.117, 16.158], [-0.412, 7.888, 14.607], [-12.78, 4.248, 14.607], [-11.543, 0.607, 14.607], [-4.122, 8.798, 14.607], [-2.886, 5.158, 14.607], [-1.649, 1.517, 14.607], [-7.833, 9.709, 14.607], [-6.596, 6.068, 14.607], [-5.359, 2.427, 14.607], [-10.306, 6.978, 14.607], [-9.07, 3.337, 14.607], [-4.535, 6.675, 13.858], [-3.298, 3.034, 13.858], [-2.061, 9.405, 13.858], [-8.245, 7.585, 13.858], [-7.008, 3.944, 13.858], [-5.772, 0.303, 13.858], [-11.955, 8.495, 13.858], [-10.718, 4.854, 13.858], [-9.482, 1.214, 13.858], [-0.824, 5.764, 13.858], [-13.192, 2.124, 13.858], [-2.474, 7.281, 13.146], [-1.237, 3.641, 13.146], [0.0, 0.0, 13.146], [-6.184, 8.192, 13.146], [-4.947, 4.551, 13.146], [-3.71, 0.91, 13.146], [-9.894, 9.102, 13.146], [-8.657, 5.461, 13.146], [-7.42, 1.82, 13.146], [-12.368, 6.371, 13.146], [-11.131, 2.73, 13.146], [-11.955, 8.495, 11.552], [-10.718, 4.854, 11.552], [-9.482, 1.214, 11.552], [-2.061, 9.405, 11.552], [-0.824, 5.764, 11.552], [-13.192, 2.124, 11.552], [-5.772, 0.303, 11.552], [-4.535, 6.675, 11.552], [-3.298, 3.034, 11.552], [-8.245, 7.585, 11.552], [-7.008, 3.944, 11.552], [-2.474, 7.281, 10.846], [-1.237, 3.641, 10.846], [0.0, 0.0, 10.846], [-6.184, 8.192, 10.846], [-4.947, 4.551, 10.846], [-3.71, 0.91, 10.846], [-9.894, 9.102, 10.846], [-8.657, 5.461, 10.846], [-7.42, 1.82, 10.846], [-12.368, 6.371, 10.846], [-11.131, 2.73, 10.846], [-0.412, 7.888, 10.083], [-12.78, 4.248, 10.083], [-11.543, 0.607, 10.083], [-4.122, 8.798, 10.083], [-2.886, 5.158, 10.083], [-1.649, 1.517, 10.083], [-7.833, 9.709, 10.083], [-6.596, 6.068, 10.083], [-5.359, 2.427, 10.083], [-10.306, 6.978, 10.083], [-9.07, 3.337, 10.083], [-9.894, 9.102, 8.543], [-8.657, 5.461, 8.543], [-7.42, 1.82, 8.543], [0.0, 0.0, 8.543], [-12.368, 6.371, 8.543], [-11.131, 2.73, 8.543], [-3.71, 0.91, 8.543], [-2.474, 7.281, 8.543], [-1.237, 3.641, 8.543], [-6.184, 8.192, 8.543], [-4.947, 4.551, 8.543], [-0.412, 7.888, 7.806], [-12.78, 4.248, 7.806], [-11.543, 0.607, 7.806], [-4.122, 8.798, 7.806], [-2.886, 5.158, 7.806], [-1.649, 1.517, 7.806], [-7.833, 9.709, 7.806], [-6.596, 6.068, 7.806], [-5.359, 2.427, 7.806], [-10.306, 6.978, 7.806], [-9.07, 3.337, 7.806], [-11.955, 8.495, 7.165], [-10.718, 4.854, 7.165], [-9.482, 1.214, 7.165], [-2.061, 9.405, 7.165], [-0.824, 5.764, 7.165], [-13.192, 2.124, 7.165], [-5.772, 0.303, 7.165], [-4.535, 6.675, 7.165], [-3.298, 3.034, 7.165], [-8.245, 7.585, 7.165], [-7.008, 3.944, 7.165]]}}], "notes_on_the_results": {"notes": ["in the slab's own method the sheet's conduction edge lies at −0.09 eV from the Fermi level, so with 0.1 eV of smearing electrons enter that band and hold the Fermi level there; the electron barrier uses HSE06's edge with its spin–orbit shift, which lies at +0.37 eV from that one"]}, "run_times": ["starting structure from the learned potential PET-MAD, 2 runs (163 to 196 atoms): 58 to 144 s each on 16 vCPUs (AMD EPYC, Intel Xeon).", "r²SCAN+rVV10 relaxation in our DFT code, 2 runs (163 to 196 atoms): 1,392 to 1,615 s each on 60 vCPUs (AMD EPYC).", "r²SCAN+rVV10 single point in our DFT code, 2 runs (163 to 196 atoms): 266 to 376 s each on 60 vCPUs (AMD EPYC).", "r²SCAN+rVV10 single points on the whole and its two parts in our DFT code, 2 runs (163 to 196 atoms): 232 to 331 s each on 60 vCPUs (AMD EPYC)."]}